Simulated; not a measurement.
{"formula": "Fe3Co4", "space_group": "R-3m", "property": "magnetocrystalline anisotropy and orbital moments", "method": {"name": "r²SCAN with spin–orbit coupling, in the projected form, by second variation, summed by tetrahedra", "program": "dft", "known_error": "On 20 ferromagnetic metals in our tests, given their measured structures and orders, it had the measured easy direction for 16 and the anisotropy constant within a factor of two for 10, but another order can reverse its sign. r²SCAN has no unique form for spins that can tilt. On 60 random magnets with small cells, in the DFT code but with smearing, older PAW data and coarser k-meshes, the spin–orbit part in its multicollinear form, which we trust less, differed from the projected form's by a median of 21%, and had the other sign for 6. In the projected form, second variation came within 10% of self-consistent runs for 56 of the 58 of those that had both."}, "notes": ["The anisotropy is for 0 K, and includes the dipolar energy. We haven't tested the orbital moments against measurements.", "An element's sites are numbered as they come in the structure.", "The remaining notes are on the crystal's structure and ground state.", "r²SCAN puts the magnetic metals Cr, Fe and Co too low in energy beside many of their compounds, so one that has been made can seem unstable, most of all where that element is among its competing phases.", "r²SCAN can give a metal moments that are too large, or that the real one lacks, and can choose the wrong order."], "caution": "The crystal's structure or ground state is in some doubt; see the notes after the results.", "structure": {"cell": {"a": 3.994, "c": 17.133}, "sites": [["Fe", "3a", 0, 0, 0], ["Fe", "6c", 0, 0, 0.2853], ["Co", "6c", 0, 0, 0.1437], ["Co", "6c", 0, 0, 0.4288]], "relaxed_in": "r²SCAN", "starting_structure": "a calculated one from the Alexandria database"}, "values": {"anisotropy_constant_MJ_per_m3": -0.56, "anisotropy_energy_meV_per_magnetic_atom": -0.039, "easy_plane_at_right_angles_to": "c", "direction_is_clear_of_the_k_point_error": true, "field_that_turns_it_out_of_the_plane_T": 0.6, "spin_magnetisation_T": 2.35, "orbital_moments_μB": {"spins along c": {"Fe1": 0.05, "Fe2": 0.049, "Co1": 0.076, "Co2": 0.073}, "spins along a": {"Fe1": 0.054, "Fe2": 0.051, "Co1": 0.076, "Co2": 0.076}}}, "ground_state": {"method": "r²SCAN", "program": "dft", "energy_above_hull_meV_per_atom": 87, "magnetic_order": "ferromagnetic"}, "notes_on_the_results": {"notes": ["Spin–orbit coupling is added to the collinear state by second variation. In r²SCAN the spin moments within atomic spheres are Fe1 2.76, Fe2 2.92, Co1 2.08, Co2 2.01 μB. The magnetic atoms are taken to be those of Fe1, Fe2, Co1 and Co2.", "The spins lie in the plane at right angles to c. Along c they cost 0.0395 meV per magnetic atom more, so K = −0.56 MJ/m³, to within about 0.01 from the k-points and how they are summed.", "In meV per magnetic atom, the energy along a less that along c is made of −0.0366 from spin–orbit coupling in second variation with smearing, −0.0008 from removing the smearing and −0.0021 from the dipolar fields between the atoms (without a sample's shape). Half the change in each element's spin–orbit energy is Fe +0.0011, Co −0.0367. That splits what two elements cause together equally between them, and would add up to the first part if second order were exact.", "Orbital moments are means over a site's atoms, projected on orthogonalised (Löwdin) atomic orbitals, in second variation, and positive where parallel to the atom's spin.", "As a magnet it has no easy axis, and so no magnetic hardness.", "The dipolar part is summed over the spin density of the run without spin–orbit coupling. It leaves out each atom's field on itself, taking an atom to be all the points that lie nearest to it.", "In its projected form, r²SCAN sees the spin density only along the direction that is being tested, so a tilt of the spins away from that direction has no exchange field.", "The finest k-mesh has 4,000 points. The directions' energies are summed on it by tetrahedra, which have no smearing but converge more slowly with the k-mesh. The density, the spin and orbital moments and the elements' shares have a Gaussian smearing of 0.1 eV. The PAW data and the cutoff, of 561 eV, are the defaults of the DFT code.", "The remaining notes are on the crystal's structure and ground state.", "The crystal lies 87 meV per atom above another structure of this formula, one from Alexandria in space group I4/mmm."]}, "run_times": {"this_property": ["r²SCAN single point (7 atoms, 500 k-points, spin-polarised): 11 s on 4 vCPUs (Intel Xeon).", "NumPy and SciPy, dipolar sum over the spin density: 3 s on 4 vCPUs (Intel Xeon).", "r²SCAN single point with force-theorem magnetic anisotropy, continued from the converged state (7 atoms, 500 k-points, 4,000-point k-mesh for the non-self-consistent bands, spin-polarised): 1.9 min on 4 vCPUs (Intel Xeon).", "Together these used 8.6 vCPU-minutes."]}}